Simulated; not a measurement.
{"material": "amorphous SiO₂/largely crystalline HfO₂ with an oxide layer of 50% Nb and 50% Zr, at 10.9×10¹⁴ cations/cm²", "family": "thinner and thicker dipole layers between amorphous silica and largely crystalline hafnia", "design": {"dopant": "Zr", "codopant": "Nb", "share": 50, "cations": 12}, "added_cations_1e14_per_cm2": {"Nb": 5.44, "Zr": 5.44}, "method": "Learned potentials made this structure. NEP89 quenched the two films, and PET-MAD relaxed them, and then, with every mass set to 25 u, melted the middle of the stack at 5000 K, held it at 3200 K for 4.5 ps, cooled it to 1400 K in 9 ps and then to 100 K, and relaxed it. r²SCAN at 500 eV (PAW, Γ point, dipole correction) then relaxed it for up to 12 steps, towards 0.12 eV/Å. Atoms tagged 0 stayed where the potentials put them, and those tagged 2 moved as one body. The undoped stacks' and crystalline oxides' values were calculated beforehand in the DFT code, with the same PAW files. A threshold shift is the vacuum step of a blank, which is the same stack with a layer of HfO₂, less this stack's. The blank's layer has as many cations as this one. What HSE06 adds to the blank is taken from a blank with eight. No cell was tested for whether bonds still join the silica to the hafnia.", "check_against_measurements": "At this dose the method failed its check. With La, Al and Y, mean shifts from the blank were 0.37 V off, where predicting no shift gives 0.29, though the three came out in the measured order. From the stack with no layer, which wasn't the check's zero, they were 0.20 V off. The measured values were interpolated or scaled from other doses, and the other elements and quantities are unchecked at this one. No measured shift was compared for Nb. No measured shift was compared for Zr.", "limits": "There is no silicon channel, gate metal or fixed charge, and the layer was put at the interface by hand. The potentials have no explicit long-range electrostatics. PET-MAD's energies favour large dipoles more than r²SCAN's do, so it probably exaggerates differences between layers. The slab's free faces can set its gap. The melt's height is fixed by an assumed volume for each oxide, which the added thickness mostly repeats.", "note": "This is one small glass. Its step scatters from glass to glass by 0.6 to 1.2 V, depending on the layer, so only the mean of many is a prediction. A state's shares are as the DFT code divides it among the atoms, and another division would give other shares.", "zero_of_the_shifts": "The blank only adds HfO₂ to HfO₂, which should shift nothing, yet its vacuum step lies 0.41 ± 0.05 V from that of the stack with no layer, for an unknown cause. So the zero of these shifts is unsure by about that much, and those from the blank were mostly more negative than the measured ones. This layer's mean shift is negative from the blank and positive from the stack with no layer, so the calculation doesn't show which way it moves a threshold.", "threshold_shift_of_all_cells_V": {"mean": -0.252, "standard_error": 0.07, "cells": 127, "mean_from_the_stack_with_no_layer": 0.148}, "r2SCAN": {"vacuum_step_hafnia_less_silica_eV": -2.274, "slab_gap_eV": 3.082, "highest_filled_state_shares": {"O": 0.93, "Si": 0.0, "Hf": 0.01, "Nb": 0.01, "Zr": 0.05}, "lowest_empty_state_shares": {"O": 0.32, "Si": 0.0, "Hf": 0.05, "Nb": 0.61, "Zr": 0.01}, "threshold_shift_V": 0.804, "largest_force_left_eV_per_angstrom": 0.089, "dopants": {"Nb": {"effective_coordination_number": 5.03, "oxygen_bond_angstrom": 1.942, "share_of_its_oxygens_on_Si": 0.14, "share_of_its_oxygens_on_Hf": 0.46}, "Zr": {"effective_coordination_number": 5.43, "oxygen_bond_angstrom": 2.082, "share_of_its_oxygens_on_Si": 0.26, "share_of_its_oxygens_on_Hf": 0.58}}, "Si_O_Si_bridges": 42, "oxygens_on_one_Si": 12, "O_O_bonds": 0}, "structure_from_the_learned_potentials": {"cell_angstrom": [10.5, 10.5, 31.0], "elements": "O O O O O Si Si O Si Si Si O Si Si O O O Si O Si Si O O Si Si Si O O O O O Si O O O O O O O O Si O O O Si O O O O O O O O Si O O O Si Si O Si Si Si O Si O Si O O O O O Hf O O O Hf O Hf O O O O O O O Hf O O O Hf Hf O O O O Hf O O O O O O Hf Hf O Hf O Hf O O Hf O O Hf Hf O O Hf O Hf O Hf O Hf O Hf O O Hf O Hf O O Hf O O O O O O O Hf Hf O O Nb O Zr O O Zr O O O O O O O O O Zr O O O O O O Zr O Zr Nb Nb Nb O Zr Nb O Nb O O O O", "tags": "101011000000111100101101001100010011001110100001010111001011010010110110211222221212112212212221212111111112222111222112211211122212121221211211111111111111111111111111111111111111111", "positions_angstrom": [[9.924, 7.385, 10.841], [6.463, 9.793, 5.332], [8.296, 5.938, 12.416], [7.145, 3.904, 5.713], [4.871, 2.666, 14.075], [9.307, 0.782, 9.092], [5.062, 9.721, 6.17], [4.737, 3.018, 6.256], [2.286, 0.317, 6.249], [1.471, 7.931, 7.518], [6.609, 5.971, 8.605], [3.157, 4.156, 7.986], [1.924, 5.107, 12.042], [9.538, 5.875, 11.381], [1.226, 8.143, 9.11], [0.31, 5.188, 12.092], [5.326, 6.929, 8.23], [5.747, 4.28, 6.447], [2.392, 3.906, 13.026], [3.699, 2.698, 7.446], [0.266, 8.688, 10.298], [4.754, 2.337, 11.349], [3.79, 0.089, 5.613], [5.702, 2.732, 12.621], [8.681, 3.822, 6.28], [6.807, 9.943, 8.599], [9.787, 9.9, 9.792], [5.897, 7.02, 12.169], [4.597, 8.189, 6.06], [6.177, 4.528, 7.998], [0.676, 4.201, 8.624], [3.794, 1.735, 10.177], [8.748, 3.639, 7.9], [8.982, 10.395, 5.393], [2.544, 6.517, 12.491], [6.973, 6.45, 10.107], [1.889, 9.407, 6.961], [8.011, 6.479, 7.884], [9.728, 2.189, 9.811], [7.656, 0.729, 9.112], [2.151, 4.027, 9.274], [4.516, 2.015, 8.664], [2.194, 1.002, 12.962], [9.978, 0.842, 7.609], [9.97, 1.032, 5.993], [5.452, 10.163, 7.709], [8.366, 7.775, 5.57], [2.397, 2.568, 9.977], [2.732, 6.909, 7.266], [2.869, 9.093, 13.223], [0.962, 0.732, 5.385], [1.23, 4.698, 16.758], [3.319, 0.246, 10.72], [2.461, 10.179, 12.044], [9.45, 2.54, 5.634], [2.49, 1.681, 7.123], [6.5, 5.747, 14.399], [7.912, 9.303, 5.911], [6.7, 7.843, 10.972], [6.328, 8.959, 9.818], [9.066, 6.73, 6.624], [6.722, 5.722, 12.813], [4.341, 6.862, 6.921], [4.889, 5.607, 6.016], [0.817, 3.125, 16.914], [9.337, 5.275, 5.943], [9.717, 3.703, 9.178], [2.197, 9.746, 18.033], [0.046, 7.358, 6.955], [2.402, 5.056, 10.476], [9.159, 4.819, 10.192], [7.828, 9.237, 7.544], [9.586, 9.579, 24.128], [1.551, 6.082, 21.85], [4.624, 6.182, 18.104], [0.199, 0.83, 23.849], [6.918, 7.829, 25.219], [5.766, 2.579, 25.658], [4.327, 2.578, 24.139], [2.958, 9.571, 25.601], [9.94, 6.164, 18.464], [0.514, 6.08, 25.664], [1.474, 2.619, 21.731], [5.767, 6.083, 25.658], [0.973, 7.884, 20.19], [1.141, 4.379, 19.977], [6.918, 4.33, 25.224], [2.957, 6.074, 25.612], [6.18, 7.887, 20.114], [0.2, 4.328, 23.852], [9.584, 2.58, 24.131], [2.579, 7.858, 21.528], [2.921, 0.828, 23.653], [5.447, 4.328, 23.843], [2.958, 2.57, 25.617], [4.762, 9.883, 18.167], [9.585, 6.08, 24.127], [9.172, 0.855, 20.03], [0.515, 2.577, 25.668], [9.026, 4.146, 19.951], [1.453, 9.643, 21.836], [3.795, 0.912, 20.059], [9.243, 6.086, 21.942], [5.365, 6.023, 20.058], [3.003, 4.761, 17.98], [3.656, 8.116, 19.813], [10.464, 9.657, 20.38], [5.448, 7.826, 23.833], [4.329, 6.076, 24.138], [2.924, 7.816, 23.653], [8.205, 2.583, 25.596], [7.738, 7.847, 21.54], [4.081, 2.641, 21.898], [4.078, 6.128, 21.795], [1.666, 7.825, 25.238], [1.665, 4.324, 25.244], [8.174, 4.329, 23.639], [9.871, 8.324, 17.102], [5.193, 9.626, 20.284], [8.174, 0.834, 23.639], [6.915, 0.83, 25.222], [9.951, 2.975, 17.785], [2.497, 0.861, 21.594], [8.206, 9.58, 25.589], [2.591, 4.383, 21.537], [9.313, 2.586, 21.969], [10.463, 2.574, 20.22], [2.922, 4.317, 23.66], [0.516, 9.577, 25.666], [4.331, 9.576, 24.13], [3.89, 6.46, 14.838], [1.667, 0.826, 25.24], [2.03, 2.719, 17.993], [0.202, 7.83, 23.844], [7.815, 4.287, 21.551], [5.767, 9.579, 25.652], [8.206, 6.083, 25.591], [4.011, 9.582, 21.967], [8.176, 7.827, 23.637], [6.983, 7.55, 16.576], [9.281, 9.596, 22.008], [5.445, 0.83, 23.837], [5.38, 2.651, 16.256], [7.859, 0.843, 21.543], [6.306, 0.927, 20.057], [6.245, 4.231, 12.322], [3.25, 8.229, 17.71], [7.505, 9.416, 18.077], [0.014, 6.079, 20.351], [6.858, 9.574, 14.83], [8.931, 8.118, 19.913], [2.652, 2.364, 14.243], [4.82, 2.426, 18.314], [6.358, 0.931, 16.501], [7.636, 8.855, 11.906], [4.689, 8.265, 16.398], [6.9, 1.611, 12.796], [2.13, 6.611, 18.065], [6.735, 4.091, 16.717], [3.78, 4.345, 19.875], [1.148, 0.84, 19.949], [5.48, 6.107, 16.026], [1.036, 2.41, 15.501], [1.166, 9.41, 11.428], [7.383, 6.031, 18.729], [6.272, 4.126, 20.008], [0.81, 6.749, 14.538], [4.087, 4.31, 16.37], [3.186, 0.996, 17.998], [6.764, 6.022, 21.659], [0.488, 6.702, 16.544], [8.371, 7.606, 17.928], [2.505, 7.458, 14.129], [5.26, 2.517, 20.288], [3.597, 1.475, 16.075], [8.443, 4.572, 17.758], [6.249, 9.548, 16.705], [5.133, 9.987, 12.615], [6.766, 10.165, 13.041], [2.144, 8.092, 16.112], [6.719, 2.559, 21.81], [6.74, 9.632, 21.756], [9.014, 5.822, 16.366]]}, "structure_after_r2SCAN": {"cell_angstrom": [10.5, 10.5, 31.0], "elements": "O O O O O Si Si O Si Si Si O Si Si O O O Si O Si Si O O Si Si Si O O O O O Si O O O O O O O O Si O O O Si O O O O O O O O Si O O O Si Si O Si Si Si O Si O Si O O O O O Hf O O O Hf O Hf O O O O O O O Hf O O O Hf Hf O O O O Hf O O O O O O Hf Hf O Hf O Hf O O Hf O O Hf Hf O O Hf O Hf O Hf O Hf O Hf O O Hf O Hf O O Hf O O O O O O O Hf Hf O O Nb O Zr O O Zr O O O O O O O O O Zr O O O O O O Zr O Zr Nb Nb Nb O Zr Nb O Nb O O O O", "tags": "101011000000111100101101001100010011001110100001010111001011010010110110211222221212112212212221212111111112222111222112211211122212121221211211111111111111111111111111111111111111111", "positions_angstrom": [[10.0, 7.446, 10.797], [6.463, 9.793, 5.332], [8.439, 6.03, 12.398], [7.145, 3.904, 5.713], [5.09, 2.931, 13.875], [9.312, 0.805, 9.084], [5.062, 9.721, 6.17], [4.737, 3.018, 6.256], [2.286, 0.317, 6.249], [1.471, 7.931, 7.518], [6.609, 5.971, 8.605], [3.157, 4.156, 7.986], [2.088, 5.368, 11.917], [9.662, 5.944, 11.352], [1.28, 8.193, 9.109], [0.478, 5.343, 12.064], [5.326, 6.929, 8.23], [5.747, 4.28, 6.447], [2.666, 4.228, 12.908], [3.699, 2.698, 7.446], [0.322, 8.756, 10.281], [4.768, 2.468, 11.285], [3.79, 0.089, 5.613], [5.852, 2.932, 12.4], [8.681, 3.822, 6.28], [6.807, 9.943, 8.599], [9.828, 9.942, 9.777], [6.051, 7.174, 12.196], [4.597, 8.189, 6.06], [6.177, 4.528, 7.998], [0.676, 4.201, 8.624], [3.806, 1.84, 10.144], [8.748, 3.639, 7.9], [8.982, 10.395, 5.393], [2.726, 6.81, 12.24], [6.997, 6.489, 10.098], [1.889, 9.407, 6.961], [8.011, 6.479, 7.884], [9.726, 2.205, 9.817], [7.661, 0.725, 9.13], [2.154, 4.09, 9.253], [4.516, 2.015, 8.664], [2.177, 1.261, 12.793], [9.978, 0.842, 7.609], [9.97, 1.032, 5.993], [5.452, 10.163, 7.709], [8.366, 7.775, 5.57], [2.405, 2.672, 10.013], [2.732, 6.909, 7.266], [3.127, 9.445, 13.048], [0.962, 0.732, 5.385], [1.488, 5.237, 16.438], [3.341, 0.348, 10.613], [2.458, 10.409, 11.921], [9.45, 2.54, 5.634], [2.49, 1.681, 7.123], [6.65, 5.702, 14.295], [7.912, 9.303, 5.911], [6.798, 7.918, 10.931], [6.298, 8.981, 9.8], [9.066, 6.73, 6.624], [6.855, 5.821, 12.71], [4.341, 6.862, 6.921], [4.889, 5.607, 6.016], [1.08, 3.675, 16.645], [9.337, 5.275, 5.943], [9.722, 3.716, 9.178], [2.423, 10.278, 17.712], [0.046, 7.358, 6.955], [2.464, 5.214, 10.341], [9.237, 4.844, 10.219], [7.828, 9.237, 7.544], [9.816, 10.265, 23.787], [1.784, 6.758, 21.521], [4.881, 6.776, 17.783], [0.429, 1.516, 23.507], [7.148, 8.515, 24.878], [5.996, 3.265, 25.317], [4.557, 3.264, 23.797], [3.188, 10.257, 25.26], [10.215, 6.774, 18.134], [0.744, 6.766, 25.323], [1.705, 3.272, 21.383], [5.997, 6.769, 25.317], [1.268, 8.561, 19.836], [1.384, 5.052, 19.651], [7.149, 5.016, 24.883], [3.187, 6.76, 25.271], [6.473, 8.544, 19.772], [0.43, 5.014, 23.51], [9.814, 3.266, 23.79], [2.831, 8.52, 21.198], [3.151, 1.514, 23.312], [5.677, 5.014, 23.501], [3.188, 3.256, 25.276], [4.986, 10.464, 17.878], [9.815, 6.766, 23.786], [9.444, 1.511, 19.701], [0.745, 3.263, 25.327], [9.268, 4.784, 19.63], [1.683, 10.311, 21.504], [4.066, 1.516, 19.783], [9.487, 6.766, 21.604], [5.588, 6.715, 19.759], [3.243, 5.327, 17.686], [3.965, 8.654, 19.508], [10.723, 10.31, 20.033], [5.678, 8.512, 23.492], [4.56, 6.762, 23.796], [3.154, 8.502, 23.311], [8.436, 3.269, 25.255], [8.007, 8.507, 21.188], [4.31, 3.302, 21.569], [4.313, 6.788, 21.501], [1.897, 8.511, 24.896], [1.895, 5.01, 24.903], [8.404, 5.015, 23.298], [10.123, 8.894, 16.72], [5.465, 10.271, 19.962], [8.404, 1.52, 23.298], [7.145, 1.516, 24.88], [10.229, 3.554, 17.544], [2.731, 1.519, 21.268], [8.436, 10.266, 25.248], [2.814, 5.044, 21.209], [9.55, 3.259, 21.631], [10.716, 3.237, 19.865], [3.152, 5.003, 23.319], [0.746, 10.263, 25.324], [4.561, 10.262, 23.789], [4.204, 6.926, 14.577], [1.897, 1.512, 24.898], [2.291, 3.325, 17.741], [0.432, 8.516, 23.502], [8.046, 4.951, 21.213], [5.997, 10.265, 25.31], [8.436, 6.769, 25.25], [4.25, 10.222, 21.634], [8.407, 8.513, 23.295], [7.232, 8.089, 16.209], [9.528, 10.259, 21.66], [5.675, 1.516, 23.495], [5.632, 3.201, 15.976], [8.11, 1.509, 21.197], [6.574, 1.578, 19.722], [6.337, 4.428, 12.042], [3.505, 8.788, 17.386], [7.752, 9.959, 17.74], [0.273, 6.782, 20.02], [7.165, 10.077, 14.554], [9.233, 8.735, 19.579], [2.847, 2.623, 14.024], [5.044, 3.013, 18.042], [6.581, 1.47, 16.2], [7.832, 8.941, 11.733], [4.932, 8.844, 16.081], [7.105, 1.882, 12.454], [2.386, 7.173, 17.785], [7.008, 4.524, 16.624], [4.026, 4.997, 19.578], [1.442, 1.483, 19.566], [5.742, 6.616, 15.789], [1.263, 2.852, 15.29], [1.189, 9.514, 11.431], [7.662, 6.657, 18.425], [6.5, 4.798, 19.702], [1.041, 7.143, 14.268], [4.362, 4.845, 16.128], [3.379, 1.547, 17.78], [7.003, 6.694, 21.332], [0.735, 7.251, 16.252], [8.623, 8.171, 17.557], [2.752, 7.795, 13.852], [5.509, 3.178, 19.963], [3.811, 1.986, 15.873], [8.702, 5.138, 17.49], [6.487, 10.108, 16.377], [5.423, 10.202, 12.354], [7.058, 10.438, 12.718], [2.407, 8.571, 15.787], [6.959, 3.218, 21.479], [6.994, 10.294, 21.423], [9.226, 6.388, 16.079]]}, "run_times": ["melt and quench of 2 cells with the learned potential PET-MAD, 64 runs (183 atoms): 2,606 to 5,944 s each on 4 vCPUs (AMD EPYC, Intel Xeon).", "r²SCAN relaxation, 127 runs (183 atoms): 111 to 763 s each on 16 vCPUs (AMD EPYC, Intel Xeon).", "HSE06 single point, 4 runs (183 atoms): 611 to 882 s each on 16 vCPUs (AMD EPYC, Intel Xeon)."]}